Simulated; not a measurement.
{"formula": "BaSnS2", "space_group": "P2_1/c", "property": "relaxed structure and ground state", "method": {"name": "SCAN", "program": "VASP 6.6.1", "in_general": "The crystal is relaxed with density functional theory in VASP, a plane-wave PAW code, using SCAN, a meta-GGA functional, with spin. DFT starts from a learned potential's guess (PET-MAD or PET-OMat) where that lies near the starting structure, and from the starting structure too where the guess goes far. A few collinear magnetic orders are tried wherever a moment survives, and the relaxation keeps the starting symmetry unless such an order lowers it. All this is at 0 K, for perfectly ordered crystals, without zero-point energy, spin–orbit coupling, a Hubbard U or long-range dispersion forces. VASP gives the energies, forces and stresses, and our own optimiser moves the atoms and the cell, with the stress corrected for the finite cutoff."}, "values": {"volume_Å3_per_atom": 29.46, "density_g_per_cm3": 4.51, "formation_energy_eV_per_atom": -1.496, "band_gap_eV": 1.93, "least_direct_gap_eV": 2.02, "magnetic_order": "none"}, "structure": {"cell": {"a": 6.125, "b": 12.302, "c": 6.294, "beta": 96.34}, "sites": [["Ba", "4e", 0.0534, 0.1213, 0.2562], ["Sn", "4e", 0.4634, 0.6315, 0.7087], ["S", "4e", 0.1208, 0.1238, 0.7621], ["S", "4e", 0.4344, 0.6631, 0.1141]], "relaxed_in": "SCAN", "starting_structure": "a measured one from the Crystallography Open Database", "before_relaxation": {"space_group": "P2_1/c", "cell": {"a": 6.085, "b": 12.14, "c": 6.236, "beta": 97.06}, "sites": [["Ba", "4e", 0.0567, 0.1204, 0.2589], ["Sn", "4e", 0.4588, 0.6307, 0.6982], ["S", "4e", 0.1249, 0.1239, 0.7668], ["S", "4e", 0.4301, 0.6619, 0.1084]]}}, "measured": ["Measured at an unlisted temperature: a = 6.085 Å, b = 12.140 Å, c = 6.236 Å and β = 97.06° (Iglesias and Steinfink, Acta Crystallographica B 29, 1480, 1973; COD 2106986). The relaxed volume is 3.1% larger. In the measured cell, the relaxed fractional coordinates put every atom within 0.07 Å of its measured place."], "notes_on_the_results": {"notes": ["Relaxed BaSnS₂: space group P2_1/c, 16 atoms in the primitive cell, 29.46 Å³ per atom, 4.51 g/cm³", "Neighbours: Ba has 6 S at 3.16 to 3.22 Å. Sn has 3 S (1 at 2.53, 1 at 2.60 and 1 at 2.61 Å) [SnS₃ trigonal pyramid]. S1 has 1 Sn at 2.53 Å and 4 Ba (2 at 3.16, 1 at 3.18 and 1 at 3.20 Å). S2 has 2 Sn at 2.60 and 2.61 Å (111° apart) and 2 Ba at 3.20 and 3.22 Å.", "Formation energy: −1.496 eV per atom, from bcc Ba (space group Im-3m), grey Sn (space group Fd-3m) and orthorhombic S₈ (space group Fddd).", "Magnetism: no moments survive from a start with parallel spins.", "Band gap (SCAN): 1.93 eV, indirect, from a point near k = (0.47, 0, −0.36) to the zone-boundary point k = (0.5, 0, 0). The least direct gap is 2.02 eV, at the zone-boundary point k = (0.5, 0, 0). Here k is in the reciprocal axes of the conventional cell."]}, "run_times": {"this_calculation": ["VASP, SCAN single point (16 atoms, 12 k-points, spin-polarised, light settings): 8.8 min on 4 vCPUs (AMD EPYC).", "VASP, SCAN single point (16 atoms, 48 k-points): 5.1 min on 16 vCPUs (AMD EPYC).", "The learned potential PET-OMat, finite-difference Hessian to precondition DFT's relaxation, 2 runs (16 atoms): 10 to 14 s each on 4 vCPUs (AMD EPYC).", "VASP, SCAN relaxation, 2 runs (16 atoms, 4 steps): 10 min (12 k-points) and 16 min (48 k-points) on 16 vCPUs (AMD EPYC).", "VASP, SCAN single point with band energies (16 atoms, 18 k-points, bands at 113 k-points): 12 min on 16 vCPUs (Intel Xeon).", "Together these used 12 vCPU-hours."]}}